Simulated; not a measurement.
{"formula": "Mn3Nb6O11", "space_group": "P-3m1", "property": "surface energy and band edges", "of": {"face": "(1 0 -1 0)", "termination": "half a plane of O, with MnO at 0.88 Å beneath it as cut"}, "method": {"name": "r²SCAN+U (U = 1.7 eV on Mn) on a slab, with HSE06 for the band edges that are marked so", "program": "dft", "known_error": "Magnets with a gap are untested, and on ten faces of other crystals ionisation energies were on average 0.8 eV too low in r²SCAN and 0.4 eV off in HSE06, and up to 1.7 and 1.1 too low. No slab in those tests had a U."}, "notes": ["The slab was started in the crystal's magnetic order, and no other was tried at the face.", "The moments are sizes, for each element's outermost atoms, however deep those lie. Each is within a sphere whose radius is about 0.4 of its atom's shortest bond, so a change in that bond at the face changes the value by that alone.", "The cut leaves half of one plane on each side, and a face that ends in a whole plane can have very different values.", "The cut breaks 12.9 Nb–O (2.15 to 2.23 Å) and 4.3 Mn–O (2.06 Å) bonds per nm², for the two new faces together.", "With a U, the d or f electrons at a face may have several states, and no other was sought.", "The slab is bare and stoichiometric. A learned potential (PET-OMat) chose its cut and starting positions, from which r²SCAN+U relaxed it, with its middle held. A reconstruction may have been missed.", "The remaining notes are on the crystal's structure and ground state.", "In our tests on oxides of divalent Mn or Ni, the gap in r²SCAN with a U was mostly too narrow, by up to 1.8 eV.", "r²SCAN+U can choose the wrong magnetic order, or give one to a crystal that really has none."], "caution": "The crystal's structure or ground state is in some doubt; see the notes after the results.", "structure": {"cell": {"a": 6.086, "c": 7.646}, "sites": [["Mn", "1a", 0, 0, 0], ["Mn", "2d", "1/3", "2/3", 0.0697], ["Nb", "6i", 0.1543, 0.8457, 0.6486], ["O", "2d", "1/3", "2/3", 0.8029], ["O", "3f", 0.5, 0, 0.5], ["O", "6i", 0.1566, 0.8434, 0.1841]], "relaxed_in": "r²SCAN+U (U = 1.7 eV on Mn)", "starting_structure": "a calculated one from the Materials Project", "slab": {"atoms": 120, "thickness_A": 15.8, "surface_cell": {"a": 6.09, "b": 15.29, "gamma": 90.0}}}, "values": {"surface_energy_J_per_m2": 1.62, "ionisation_energy_eV": 4.06, "electron_affinity_eV": 3.46, "ionisation_energy_hse06_eV": 4.39, "electron_affinity_hse06_eV": 3.08, "gap_at_face_eV": 0.59, "tensile_surface_stress_averaged_over_directions_N_per_m": -0.6, "outer_atoms_move_out_from_slab_middle_A": {"O": -0.08}, "moment_within_spheres_of_topmost_atoms_μB": {"Mn": 3.85}, "their_moment_within_spheres_in_the_crystal_μB": {"Mn": 4.04}}, "ground_state": {"method": "r²SCAN+U", "program": "dft", "energy_above_hull_meV_per_atom": 0, "magnetic_order": "antiferromagnetic", "kind_of_order_is_decided_in_this_method": false}, "notes_on_the_results": {"notes": ["The remaining notes are on the crystal's structure and ground state.", "The lowest calculated mixture of competing phases rests on the fitted energy of Mn, with which that metal's compounds are usually off by 0.1 eV for each of its atoms, and seldom by over 0.3. Alloys and other metal-rich compounds of Mn are left out in r²SCAN+U, and one of them might lower the mixture.", "The magnetic order is undecided, since the lowest states are too close to rank with confidence.", "The gap depends on the order: in r²SCAN+U and on the same k-points, another state, with a net moment of 5.0 μB per formula unit, has a gap that is 0.11 eV narrower."]}, "run_times": {"this_property": ["The learned potential PET-OMat, first guess at the structure, which DFT may not use (40 atoms): 11 s on 4 vCPUs (AMD EPYC).", "The learned potential PET-OMat, screening and relaxations of candidate slabs, 5 runs: from 10 s (at most 96 atoms) to 18 min (at most 200 atoms, 10 faces) on 16 vCPUs (AMD EPYC), summing to 30 min.", "r²SCAN+U single point, 16 runs (spin-polarised): from 14 s (40 atoms, 75 k-points) to 18 min (120 atoms, 27 k-points, cell with vacuum) on 16 vCPUs (AMD EPYC), summing to 77 min.", "r²SCAN+U single point, 3 runs (200 atoms, spin-polarised, cell with vacuum): from 17 min (10 k-points) to 24 min (27 k-points) on 32 vCPUs (AMD EPYC), summing to 63 min.", "r²SCAN+U single point, 5 runs (spin-polarised): from 44 s (40 atoms, 405 k-points) to 8.7 min (80 atoms, 270 k-points) on 16 vCPUs, summing to 19 min.", "r²SCAN+U single point, 2 runs (40 atoms, spin-polarised): 2.3 min (70 k-points) and 9.0 min (81 k-points, cell with vacuum) on 4 vCPUs (Intel Xeon).", "r²SCAN+U relaxation in a fixed cell, 2 runs (spin-polarised, cell with vacuum, 6 steps): 65 s (40 atoms, 16 k-points) and 1.8 min (80 atoms, 12 k-points) on 16 vCPUs.", "r²SCAN+U relaxation in a fixed cell, 2 runs (spin-polarised, cell with vacuum): 7 s (40 atoms, 36 k-points, 7 steps) and 10 s (80 atoms, 24 k-points, 5 steps) on one H100 GPU.", "r²SCAN+U relaxation in a fixed cell, 6 runs (spin-polarised, cell with vacuum): from 2.7 min (80 atoms, 36 k-points, 6 steps) to 12 min (120 atoms, 8 k-points, 8 steps) on 16 vCPUs (AMD EPYC), summing to 45 min.", "r²SCAN+U relaxation in a fixed cell (200 atoms, 12 k-points, spin-polarised, cell with vacuum, 7 steps): 18 min on 32 vCPUs (AMD EPYC).", "r²SCAN+U single point with band energies, 4 runs (spin-polarised): from 13 s (40 atoms, 36 k-points, bands at 1 k-point) to 6.9 min (120 atoms, 10 k-points, bands at 14 k-points, cell with vacuum) on 16 vCPUs (AMD EPYC), summing to 12 min.", "HSE06 single point with band energies (40 atoms, 36 k-points, bands at 1 k-point, spin-polarised): 84 s on 32 vCPUs (AMD EPYC).", "HSE06 single point, 2 runs (spin-polarised, cell with vacuum): 5.2 min (40 atoms, 16 k-points) and 16 min (80 atoms, 6 k-points) on 16 vCPUs (AMD EPYC).", "HSE06 single point, 2 runs (8 k-points, spin-polarised, cell with vacuum): 8.9 min (80 atoms) and 39 min (120 atoms) on 32 vCPUs.", "Together these used 126 vCPU-hours and 17 s of an H100.", "These runs were for 6 cuts of its faces together."]}}